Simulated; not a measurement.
{"material": "amorphous Hf₀.₆Zr₀.₄O₂ on GaN", "family": "amorphous insulators on GaN and silicon carbide", "design": {"channel": "GaN", "host": "Hf", "guest": "Zr", "share": 0.4, "nitrogen": 0}, "what": "one cell of amorphous Hf₀.₆Zr₀.₄O₂", "formula": "Hf20Zr13O66", "method": "Quenched from the melt with the learned potential PET-MAD, which also gave the vibrations, and relaxed with its cell in r²SCAN (our DFT code). The gap with vibrations is from one snapshot, so its difference from the gap at rest is noisy. A gap is at Γ. It passes over one filled level for every 20 anions, and up to as many empty ones that are spread over fewer than ten atoms. The optical permittivity is from r²SCAN in VASP.", "check_against_measurements": {"summary": "Barriers for holes were compared with 18 photoemission values from three groups, mostly of simple oxides on GaN. A change of insulator within one group's values was 0.63 eV off, against 1.03 eV for predicting no change, but among the metal oxides alone it was hardly better than predicting no change. Barriers for electrons failed the same check (1.6 eV off, no better than no change), and oxynitrides, the interface's own dipole and the other properties are unchecked.", "properties": {"barrier for holes": {"bar": "missed, with an error in a change of 0.63 eV, where 0.5 was allowed and predicting no change gives 1.03", "least_change_taken_as_resolved": "0.65 eV"}}, "failed": {"barrier for electrons": "an error in a change of 1.63 eV, against a bar of 0.50 and 1.60 for predicting no change"}}, "known_limit": "Against 12 measured cases on GaN and SiC, ten of this method's conduction edges were within about 0.8 eV, as often high as low. MgO's was about 3 eV too low, and that of an oxide of Al and Ti 1.5 eV too high. So a change in the barrier for electrons between insulators was no better than predicting none.", "caveats": ["By our own rule, a cell is partly crystallised if its cations' strongest Bragg peak is over half a perfect crystal's. Glassy ones have 0.15 to 0.4 of it, and some lie between.", "The hybrid's gaps of these glasses can miss those of real films by about 2 eV either way. Silica's is 9.9 eV against a measured 8.9 (Afanas'ev and Stesmans, 2000), and MgO's barriers on GaN are 2.3 eV for holes and 0.1 for electrons, against a measured 1.2 and 2.8 (Supardan and colleagues, 2019)."], "quench_ps": 13.8, "partly_crystallised": false, "density_g_cm3": 7.542, "optical_permittivity_zz": 4.29, "gap_ev": {"r2scan": 4.211, "hse06": 5.3, "dielectric_dependent_pbe0": 5.907, "dielectric_dependent_pbe0_with_vibrations": 5.686}, "cations": {"Hf": {"anions_around": 6.4, "median_bond_angstrom": 2.116}, "Zr": {"anions_around": 6.462, "median_bond_angstrom": 2.122}}, "largest_force_left_ev_angstrom": 0.04, "structure_from_learned_potential": {"lattice_angstrom": [[10.858, 0.0, 0.0], [0.0, 10.858, 0.0], [0.0, 0.0, 10.858]], "sites_fractional": [["O", 0.7539, 0.1477, 0.2942], ["O", 0.3136, 0.6807, 0.2036], ["O", 0.6067, 0.5074, 0.3438], ["Hf", 0.607, 0.2811, 0.3478], ["Hf", 0.4504, 0.8236, 0.1876], ["O", 0.5128, 0.3347, 0.9202], ["Zr", 0.6744, 0.4943, 0.5369], ["Hf", 0.8169, 0.182, 0.8571], ["O", 0.2259, 0.994, 0.5813], ["O", 0.6048, 0.9547, 0.1692], ["Zr", 0.3591, 0.2723, 0.0213], ["O", 0.8062, 0.6513, 0.1418], ["O", 0.9517, 0.0482, 0.4839], ["Hf", 0.6468, 0.9879, 0.3536], ["O", 0.2252, 0.7494, 0.9778], ["O", 0.2222, 0.1369, 0.3758], ["O", 0.6738, 0.4531, 0.725], ["Zr", 0.162, 0.8174, 0.6222], ["O", 0.1925, 0.369, 0.5534], ["O", 0.2292, 0.2355, 0.1551], ["Hf", 0.6004, 0.0173, 0.6626], ["Hf", 0.0794, 0.7898, 0.0848], ["O", 0.0044, 0.0801, 0.2326], ["O", 0.4582, 0.9684, 0.8128], ["O", 0.704, 0.0867, 0.5276], ["O", 0.035, 0.4526, 0.7284], ["O", 0.3541, 0.4004, 0.7181], ["O", 0.334, 0.3882, 0.3436], ["Hf", 0.5834, 0.0145, 0.9863], ["O", 0.8554, 0.5656, 0.3676], ["Zr", 0.159, 0.3123, 0.3336], ["O", 0.4298, 0.1156, 0.6078], ["Hf", 0.8526, 0.4879, 0.7828], ["O", 0.0199, 0.7051, 0.247], ["Hf", 0.1798, 0.3325, 0.7537], ["Hf", 0.8613, 0.201, 0.5227], ["Zr", 0.5026, 0.4824, 0.8034], ["O", 0.1607, 0.6296, 0.5451], ["O", 0.8909, 0.0209, 0.7952], ["Hf", 0.4397, 0.5217, 0.2505], ["O", 0.2007, 0.4053, 0.9213], ["O", 0.1078, 0.5124, 0.3438], ["Zr", 0.366, 0.445, 0.5306], ["Zr", 0.4735, 0.7377, 0.5212], ["Hf", 0.3557, 0.0212, 0.4479], ["Zr", 0.0574, 0.0217, 0.8865], ["O", 0.6514, 0.1055, 0.823], ["O", 0.3791, 0.6034, 0.4167], ["O", 0.6973, 0.8671, 0.6934], ["O", 0.357, 0.9691, 0.2532], ["O", 0.9584, 0.1552, 0.9872], ["O", 0.0172, 0.3398, 0.2047], ["O", 0.7493, 0.3369, 0.4556], ["O", 0.3537, 0.7671, 0.6751], ["O", 0.5378, 0.3447, 0.183], ["O", 0.1641, 0.9817, 0.0336], ["Zr", 0.6865, 0.6988, 0.0133], ["Hf", 0.9507, 0.5241, 0.2129], ["O", 0.9675, 0.8601, 0.9618], ["O", 0.1336, 0.8831, 0.2485], ["Zr", 0.6627, 0.3684, 0.0398], ["O", 0.7975, 0.3845, 0.1696], ["O", 0.4417, 0.1111, 0.0441], ["O", 0.3549, 0.4591, 0.0978], ["O", 0.7189, 0.1768, 0.0362], ["O", 0.3061, 0.2085, 0.8571], ["O", 0.1175, 0.1539, 0.7553], ["O", 0.0652, 0.59, 0.0592], ["O", 0.9962, 0.3172, 0.4533], ["O", 0.5228, 0.3526, 0.5045], ["O", 0.566, 0.6588, 0.1655], ["O", 0.7164, 0.8696, 0.946], ["O", 0.8568, 0.2621, 0.695], ["O", 0.5541, 0.8029, 0.3391], ["O", 0.7957, 0.862, 0.3363], ["O", 0.4864, 0.83, 0.0034], ["O", 0.0637, 0.8175, 0.4622], ["Hf", 0.8853, 0.2086, 0.1596], ["Hf", 0.2015, 0.0557, 0.1963], ["O", 0.2113, 0.9166, 0.8034], ["O", 0.6615, 0.6792, 0.4994], ["O", 0.4956, 0.5669, 0.6212], ["O", 0.8558, 0.5319, 0.6014], ["Hf", 0.9694, 0.93, 0.3544], ["O", 0.5119, 0.1232, 0.3635], ["Hf", 0.2404, 0.5605, 0.0024], ["Hf", 0.8444, 0.8355, 0.7981], ["Zr", 0.0255, 0.4924, 0.5292], ["Hf", 0.7107, 0.6758, 0.3147], ["O", 0.5211, 0.9255, 0.5145], ["O", 0.311, 0.8251, 0.4408], ["O", 0.8168, 0.6535, 0.8606], ["O", 0.386, 0.6122, 0.879], ["Hf", 0.181, 0.702, 0.359], ["O", 0.6216, 0.5365, 0.9544], ["O", 0.005, 0.801, 0.7124], ["Zr", 0.3613, 0.803, 0.8587], ["Zr", 0.3086, 0.0695, 0.7367], ["O", 0.8175, 0.3653, 0.9171]]}, "structure_after_r2scan": {"lattice_angstrom": [[10.722, -0.066, 0.183], [-0.066, 10.715, 0.05], [0.183, 0.05, 11.141]], "sites_fractional": [["O", 0.7474, 0.1495, 0.2824], ["O", 0.3131, 0.6784, 0.2091], ["O", 0.6036, 0.5016, 0.342], ["Hf", 0.6104, 0.2862, 0.3459], ["Hf", 0.4524, 0.8224, 0.1837], ["O", 0.5113, 0.333, 0.9217], ["Zr", 0.685, 0.4967, 0.5278], ["Hf", 0.8169, 0.1829, 0.8539], ["O", 0.2216, 0.9982, 0.5848], ["O", 0.6052, 0.954, 0.1635], ["Zr", 0.3541, 0.2724, 0.0194], ["O", 0.8091, 0.6586, 0.1382], ["O", 0.9488, 0.0469, 0.4796], ["Hf", 0.6429, 0.9895, 0.3466], ["O", 0.2273, 0.7529, 0.9866], ["O", 0.219, 0.1295, 0.3714], ["O", 0.6741, 0.4606, 0.7168], ["Zr", 0.1619, 0.8169, 0.6199], ["O", 0.1974, 0.3678, 0.5727], ["O", 0.2271, 0.2373, 0.159], ["Hf", 0.6005, 0.019, 0.6581], ["Hf", 0.075, 0.7918, 0.0887], ["O", 0.0041, 0.078, 0.2294], ["O", 0.4556, 0.9705, 0.8084], ["O", 0.7026, 0.0903, 0.5211], ["O", 0.0362, 0.4544, 0.7376], ["O", 0.3632, 0.3886, 0.722], ["O", 0.3366, 0.3818, 0.3521], ["Hf", 0.5811, 0.0179, 0.9846], ["O", 0.8382, 0.5635, 0.3618], ["Zr", 0.1591, 0.3076, 0.3301], ["O", 0.4303, 0.1169, 0.6058], ["Hf", 0.8503, 0.4934, 0.7769], ["O", 0.0155, 0.7069, 0.2533], ["Hf", 0.181, 0.3344, 0.7639], ["Hf", 0.8629, 0.2014, 0.5246], ["Zr", 0.5038, 0.4824, 0.8018], ["O", 0.165, 0.6294, 0.5453], ["O", 0.8998, 0.0228, 0.799], ["Hf", 0.4377, 0.5178, 0.2532], ["O", 0.2077, 0.4073, 0.9274], ["O", 0.1066, 0.5124, 0.3498], ["Zr", 0.3735, 0.44, 0.5355], ["Zr", 0.4698, 0.7365, 0.5198], ["Hf", 0.354, 0.0219, 0.4501], ["Zr", 0.0603, 0.0252, 0.8963], ["O", 0.6518, 0.1055, 0.8172], ["O", 0.3815, 0.6006, 0.4177], ["O", 0.7006, 0.8698, 0.6908], ["O", 0.3636, 0.9647, 0.2607], ["O", 0.9573, 0.1621, 0.9864], ["O", 0.0142, 0.3391, 0.2134], ["O", 0.7588, 0.3358, 0.4458], ["O", 0.3518, 0.7703, 0.6764], ["O", 0.5396, 0.3458, 0.1827], ["O", 0.1608, 0.9805, 0.0403], ["Zr", 0.6893, 0.7008, 0.0118], ["Hf", 0.9465, 0.5238, 0.218], ["O", 0.97, 0.8587, 0.9606], ["O", 0.1384, 0.882, 0.2497], ["Zr", 0.6615, 0.3687, 0.0374], ["O", 0.8016, 0.3875, 0.1563], ["O", 0.426, 0.1019, 0.0488], ["O", 0.3525, 0.4576, 0.1043], ["O", 0.7115, 0.1748, 0.0286], ["O", 0.2955, 0.1977, 0.868], ["O", 0.1156, 0.1579, 0.7545], ["O", 0.0665, 0.5899, 0.0695], ["O", 0.0082, 0.3112, 0.4579], ["O", 0.532, 0.3501, 0.5081], ["O", 0.5667, 0.6583, 0.1651], ["O", 0.7149, 0.8747, 0.9421], ["O", 0.8537, 0.2617, 0.6916], ["O", 0.5491, 0.804, 0.3354], ["O", 0.7934, 0.8651, 0.3317], ["O", 0.4831, 0.8305, 0.0014], ["O", 0.0617, 0.8168, 0.4637], ["Hf", 0.8887, 0.2072, 0.1571], ["Hf", 0.2164, 0.052, 0.1942], ["O", 0.2065, 0.9171, 0.8055], ["O", 0.6593, 0.6808, 0.4908], ["O", 0.4925, 0.5679, 0.6214], ["O", 0.8658, 0.5286, 0.5958], ["Hf", 0.9709, 0.928, 0.3542], ["O", 0.5093, 0.1265, 0.3645], ["Hf", 0.2439, 0.5627, 0.0106], ["Hf", 0.8445, 0.84, 0.7945], ["Zr", 0.0419, 0.4837, 0.5398], ["Hf", 0.7069, 0.6813, 0.3074], ["O", 0.5225, 0.9252, 0.513], ["O", 0.3068, 0.8259, 0.4482], ["O", 0.8155, 0.6572, 0.8591], ["O", 0.3845, 0.6125, 0.877], ["Hf", 0.1787, 0.7023, 0.3605], ["O", 0.6197, 0.5383, 0.9531], ["O", 0.0023, 0.7909, 0.7094], ["Zr", 0.3588, 0.8059, 0.8571], ["Zr", 0.3054, 0.072, 0.734], ["O", 0.8127, 0.3679, 0.907]]}, "run_times": ["r²SCAN and HSE06 on the channel's crystal in our DFT code (4 atoms): 11 s on 16 vCPUs (Intel Xeon).", "melt, quench and vibrations of the glass with PET-MAD, 6 runs (99 atoms): 1,323 to 3,395 s each on 4 vCPUs (AMD EPYC, Intel Xeon).", "r²SCAN relaxation of the glass in our DFT code, 6 runs (99 atoms): 97 to 280 s each on 16 vCPUs (AMD EPYC, Intel Xeon).", "levels of the glass in our DFT code, once with HSE06 and twice with dielectric-dependent PBE0, 6 runs (99 atoms): 339 to 911 s each on 16 vCPUs (AMD EPYC, Intel Xeon).", "melt and quench of the insulator on the channel with PET-MAD, 10 runs (282 atoms): 814 to 1,412 s each on 16 vCPUs (AMD EPYC, Intel Xeon).", "r²SCAN relaxation of the stack in our DFT code, 10 runs (372 atoms): 387 to 1,200 s each on 16 vCPUs (AMD EPYC, Intel Xeon)."]}